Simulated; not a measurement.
{"formula": "Be2ICl3", "space_group": "Cm", "property": "band gap", "method": {"name": "HSE06, without phonons or spin–orbit coupling, but for the values that name the coupling", "program": "dft"}, "notes": ["The change that spin–orbit coupling makes to the gap is from HSE06 made self-consistent with it.", "Coordinates of k are in the reciprocal axes of the conventional cell."], "values": {"band_gap_eV": 6.5, "gap_type": "indirect, but nearly direct", "valence_top_at": "zone-boundary point k = (0.5, 0.5, −0.5)", "conduction_bottom_at": "Γ", "least_direct_gap_eV": 6.52, "least_direct_gap_at": "Γ", "band_gap_with_spin_orbit_eV": 6.35, "least_direct_gap_with_spin_orbit_eV": 6.37}, "structure": {"cell": {"a": 11.719, "b": 5.372, "c": 5.473, "beta": 115.34}, "sites": [["Be", "4b", 0, 0.2418, 0], ["I", "2a", 0.3638, 0, 0.626], ["Cl", "2a", 0.1053, 0, 0.8982], ["Cl", "2a", 0.6027, 0, 0.2761], ["Cl", "2a", 0.9049, 0, 0.1299]], "relaxed_in": "r²SCAN+rVV10", "starting_structure": "a calculated one from the Open Quantum Materials Database"}, "ground_state": {"method": "r²SCAN+rVV10", "program": "dft", "energy_above_hull_meV_per_atom": 30, "band_gap_eV": 5.83, "band_gap_with_spin_orbit_eV": 5.71, "magnetic_order": "none"}, "notes_on_the_results": {"on_the_method": {"known_error": "In our tests on 19 halides to which it gave over 6 eV, HSE06 was 2 eV narrower than the measured gap on average."}}, "run_times": {"this_property": ["HSE06 single point with band energies, 2 runs (6 atoms): 10 s (3×3×3 k-mesh, bands at 2 k-points) and 13 s (32 k-points, bands at 5 k-points) on 16 vCPUs (Intel Xeon).", "HSE06+SOC single point with band energies (6 atoms, 3×3×3 k-mesh, bands at 2 k-points): 58 s on 16 vCPUs (Intel Xeon).", "Together these used 22 vCPU-minutes."]}}